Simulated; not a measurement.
{"formula": "BaSe2", "space_group": "C2/c", "property": "point defect", "of": {"defect": "Sb on Se's site"}, "method": {"name": "DD-RSH-CAM supercell at one k-point, with the atoms held where r²SCAN+rVV10 left them after a search in PBEsol, and corrected for its size", "program": "VASP 6.6.1, with our DFT code for the band gap and the permittivities, and pydefect 0.10.1 for the correction", "known_error": "Four deep acceptors' levels were 0.4 to 1.2 eV deeper than measured."}, "notes": ["Charges from +1 to −1 were calculated, in a supercell of 48 atoms whose images lie 9.9 Å apart. There, at one mean-value k-point, away from Γ, VASP relaxed ten defect structures with PBEsol, and then, with r²SCAN+rVV10, the best at each charge that the defect held. A relaxation stops, often at its first step in the second functional, once it is predicted to gain under 4 meV more in the first or 8 meV in the second, and that gain is counted. One that runs out of steps may have up to 50 meV left. The size correction (after Kumagai and Oba) uses a static permittivity of 8.4 to 13.5 by axis.", "VASP then ran DD-RSH-CAM on four of the defect's structures and on the perfect cell, with the atoms held. Those are the states that were stable in r²SCAN or might become so, and the hybrid hasn't tested any other charge. The valence-band top is the perfect cell's highest level, moved by r²SCAN's step from its k-point to the true top, and the gap of 2.0 eV is DD-RSH-CAM's by our DFT code. DD-RSH-CAM's share of exact exchange falls from 100% at short range to 15% at long range, which is the inverse of the crystal's electronic permittivity, and is half way between at 0.4 Å.", "Only the nearest neighbours are listed, so longer bonds may be left out."], "caution": "Some of these results are doubtful; see the notes after them.", "structure": {"cell": {"a": 9.775, "b": 4.915, "c": 9.314, "beta": 117.87}, "sites": [["Ba", "4e", 0, 0.1279, 0.25], ["Se", "8f", 0.1567, 0.3711, 0.0271]], "relaxed_in": "r²SCAN+rVV10", "starting_structure": "a measured one from the Crystallography Open Database"}, "values": {"host_band_gap_eV": 2.0, "stable_charges": [1, -1], "further_charges_may_be_stable": true, "transition_levels": [{"charges": "+1/-1", "above_valence_band_eV": 1.1, "below_conduction_band_eV": 0.89}]}, "ground_state": {"method": "r²SCAN+rVV10", "program": "our DFT code", "energy_above_hull_meV_per_atom": 11, "magnetic_order": "none"}, "notes_on_the_results": {"notes": ["As the Fermi level rises through the gap, the defect's charge goes from +1 to −1. (+1/−1) lies 1.10 eV above the valence-band top and 0.89 eV below the conduction-band bottom. It takes more than one electron at once, but there the charge 0 lies 0.07 eV higher, so near that a negative U isn't shown.", "Counting from the valence-band top, the study from r²SCAN+rVV10's energies, in HSE06's gap of 1.6 eV, has (+1/−1) at 0.73 eV. That puts (+1/−1) 0.91 eV below HSE06's conduction-band bottom.", "At a charge of −1, it has 3 Se at 2.58 to 2.79 Å, where Se had 1 Se at 2.42 Å, and lies 1.5 Å off the site, and one Se atom has moved 1.4 Å towards the defect's site. At a charge of +1, it has 2 Se at 2.55 to 2.58 Å, where Se had 1 Se at 2.42 Å, and lies 1.5 Å off the site, and one Se atom has moved 1.3 Å towards the defect's site.", "At a charge of +1, DD-RSH-CAM leaves a force of 0.9 eV/Å, net of any in the perfect cell, on an atom, so that state might gain up to some tenths of an eV by relaxing.", "The remaining notes are on the crystal's structure and ground state.", "At its size, the gap in r²SCAN+rVV10 is typically 20 to 40% too narrow, by our tests, and can be under half the real one."]}, "run_times": {"this_property": ["Our DFT code, r²SCAN DFPT permittivity and Born charges with their ground state (6 atoms, 120 k-points, 800-point k-mesh for the density and further k-points of its own for the field's response): 1.8 min on 16 vCPUs (AMD EPYC).", "Our DFT code, RPA@r²SCAN dielectric matrix at one q-point with its ground state (6 atoms, 3 k-points, 825 empty bands, 150 eV screening cutoff): 14 s on 16 vCPUs (AMD EPYC).", "Our DFT code, DD-RSH-CAM single point (6 atoms, 81 k-points): 60 s on 16 vCPUs (AMD EPYC).", "Our DFT code, DD-RSH-CAM's screened stand-in single point with band energies (6 atoms, 81 k-points, bands at 7 k-points): 2.0 min on 16 vCPUs (AMD EPYC).", "Our DFT code, r²SCAN single point, 2 runs (6 atoms): 7 s (60 k-points) and 14 s (240 k-points) on 4 vCPUs (AMD EPYC).", "Our DFT code, r²SCAN single point with band energies, 5 runs (6 atoms): from 6 s (60 k-points, bands at 15 k-points) to 15 s (60 k-points, bands at 103 k-points) on 4 vCPUs (AMD EPYC), summing to 53 s.", "Our DFT code, HSE06 single point with band energies (6 atoms, 81 k-points, bands at 7 k-points): 2.0 min on 16 vCPUs (AMD EPYC).", "Our DFT code, r²SCAN DFPT Γ-point phonons, permittivity and Born charges with their ground state (6 atoms, 120 k-points, 800-point k-mesh for the density and further k-points of its own for the field's response): 2.3 min on 16 vCPUs (AMD EPYC).", "pydefect, finite-size charge corrections, 19 runs: 2 to 4 s each on 4 vCPUs, summing to 49 s.", "Its runs, timed or not, include those on the perfect crystal, and the semilocal search for the defect's structures."]}}